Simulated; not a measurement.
{"formula": "Pd3PtCu12", "space_group": "P4/mmm", "property": "plasma frequency and Fermi velocity", "method": {"name": "r²SCAN", "program": "The DFT code and BoltzTraP2 26.3.1", "known_error": "In our tests on 28 metals, its plasma frequencies missed the measured ones by 13% in the median and were mostly too high, most of all in the magnets Fe and FeSn, at 1.7 and 2.6 times the measured."}, "notes": ["BoltzTraP2 interpolated the bands from 4563 irreducible k-points. The sums over the Fermi surface are at 300 K, without spin–orbit coupling. The plasma frequency is Drude's, unscreened. All electrons are taken to have one mean free path λ, which isn't calculated. Correlations that make electrons heavier are left out."], "values": {"plasma_frequency_eV": 6.71, "rms_fermi_velocity_1e5_m_per_s": 7.35, "resistivity_times_mean_free_path_1e-16_ohm_m2": 8.83, "lowest_plasma_frequency_eV": 6.68, "highest_plasma_frequency_eV": 6.76, "resistivity_times_mean_free_path_along_best_axis_1e-16_ohm_m2": 8.64, "resistivity_times_mean_free_path_along_worst_axis_1e-16_ohm_m2": 8.93}, "structure": {"cell": {"a": 3.678, "c": 14.682}, "sites": [["Pd", "1a", 0, 0, 0], ["Pd", "2g", 0, 0, 0.2496], ["Pt", "1b", 0, 0, 0.5], ["Cu", "1c", 0.5, 0.5, 0], ["Cu", "1d", 0.5, 0.5, 0.5], ["Cu", "2h", 0.5, 0.5, 0.2495], ["Cu", "4i", 0, 0.5, 0.1248], ["Cu", "4i", 0, 0.5, 0.3746]], "relaxed_in": "r²SCAN", "starting_structure": "a calculated one from the Alexandria database"}, "ground_state": {"method": "r²SCAN", "program": "dft", "energy_above_hull_meV_per_atom": 3, "magnetic_order": "none"}, "notes_on_the_results": {"notes": ["The plasma frequency is 6.68 eV in the ab plane and 6.76 along c, with a root mean square of 6.71. On their own k-mesh, these sums have 0.40 states per eV and atom at the Fermi level.", "The resistivity times λ is 8.93 × 10⁻¹⁶ Ω m² in the ab plane and 8.64 along c, with a harmonic mean of 8.83."]}, "run_times": {"this_property": ["r²SCAN single point with band energies, 24 runs (16 atoms, 256 k-points): from 10 s (bands at 110 k-points) to 97 s (bands at 320 k-points) on 16 vCPUs, summing to 17 min.", "BoltzTraP2, band interpolation and Boltzmann transport, 5 runs (16 atoms, 12 bands): from 14 s (56 irreducible k-points) to 30 s (1,710 irreducible k-points) on 4 vCPUs (Intel Xeon), summing to 97 s.", "BoltzTraP2, band interpolation and Boltzmann transport (16 atoms, 12 bands, 4,563 irreducible k-points): 1.7 min on 32 vCPUs (AMD EPYC).", "Together these used 5.6 vCPU-hours."]}}